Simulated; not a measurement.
{"formula": "Ba2BiFeO5", "space_group": "Cmc2_1", "property": "relaxed structure and formation energy", "method": {"name": "r²SCAN+U (U = 2.5 eV on Fe)", "program": "dft", "known_error": "On oxides and halides with a U in our tests, it missed measured formation enthalpies by 0.03 eV per atom and volumes by 1% on average. Its competing phases and elements may have used any of our builds. Put on one zero, their energies agreed within 0.13 meV per atom in nine of ten, but about one magnetic run in fifty ended in another state."}, "notes": ["A learned potential took the relaxation's first steps, and DFT finished it. No distortion of lower symmetry was looked for, except any that an order of spins or orbitals brings, so the crystal may be unstable against one.", "The values with spin–orbit coupling rest on a further run, with no atom moved and the spins started along c. All the others leave it out. In our tests on four compounds of Pb, formation energies lay 0.12 eV per atom below measured enthalpies on average without the coupling, and 0.03 below with it.", "The hull is built from a list of measured and predicted phases of these elements, in the same method. Most of those were relaxed by a learned potential and then loosely by DFT, which in a few left the potential's cell as it was.", "The energies of the metals with a U, and of O₂, F₂ and Cl₂, each have a shift that is fitted to measured formation enthalpies.", "A label such as Ba1 counts that element's sites, in the structure's order.", "The formation energy is relative to bcc Ba, rhombohedral Bi, Fe's fitted energy and O₂'s fitted energy.", "Our list of phases has no other structure of this formula, so none was compared.", "Its gap is called direct or indirect in the zone of the magnetic cell, which is twice as large as the crystal's primitive cell and folds its bands.", "In our tests on oxides, the gap in r²SCAN with a U missed measured ones by 0.5 eV on average, and was about as often too wide as too narrow.", "r²SCAN+U can choose the wrong magnetic order, or give one to a crystal that really has none."], "structure": {"cell": {"a": 3.574, "b": 14.567, "c": 12.075}, "sites": [["Ba", "4a", 0, 0.0902, 0], ["Ba", "4a", 0, 0.154, 0.3221], ["Bi", "4a", 0, 0.1973, 0.6031], ["Fe", "4a", 0, 0.4603, 0.2429], ["O", "4a", 0, 0.0099, 0.6876], ["O", "4a", 0, 0.2691, 0.9793], ["O", "4a", 0, 0.3303, 0.2367], ["O", "4a", 0, 0.3342, 0.6517], ["O", "4a", 0, 0.4907, 0.884]], "relaxed_in": "r²SCAN+U (U = 2.5 eV on Fe)", "before_relaxation": {"source": "a calculated one from the Alexandria database", "space_group": "Cmc2_1", "cell": {"a": 3.637, "b": 14.809, "c": 12.137}, "sites": [["Ba", "4a", 0, 0.093, 0], ["Ba", "4a", 0, 0.15, 0.3243], ["Bi", "4a", 0, 0.1994, 0.6085], ["Fe", "4a", 0, 0.4571, 0.2416], ["O", "4a", 0, 0.0152, 0.6821], ["O", "4a", 0, 0.2736, 0.9821], ["O", "4a", 0, 0.3279, 0.2421], ["O", "4a", 0, 0.3388, 0.6535], ["O", "4a", 0, 0.4932, 0.8827]]}}, "values": {"formation_energy_eV_per_atom": -2.189, "energy_above_hull_meV_per_atom": 80, "band_gap_eV": 2.54, "gap_is_direct": false, "least_direct_gap_eV": 2.6, "density_g_per_cm3": 6.54, "volume_Å3_per_atom": 17.46, "magnetic_order": "antiferromagnetic", "kind_of_order_is_decided_in_this_method": true, "net_moment_μB_per_formula_unit": 0.0, "formation_energy_with_spin_orbit_eV_per_atom": -2.143, "band_gap_with_spin_orbit_eV": 2.46, "dimensions_of_bonding": 3, "is_polar": true, "nearest_neighbours_Å": {"Fe–O": 1.85, "Bi–O": 2.08, "Ba–O": 2.62}, "neighbours": {"Ba1": "6 O (1 at 2.62, 3 at 2.69 and 2 at 2.79 Å)", "Ba2": "8 O at 2.73 to 2.89 Å", "Bi": "6 O (1 at 2.08, 4 at 2.38 to 2.44 and 1 at 2.92 Å)", "Fe": "4 O (1 at 1.85, 1 at 1.89 and 2 at 1.96 Å) [FeO₄, with angles of 102, 103, 115 and 132°]", "O1": "2 Fe at 1.96 Å (132° apart), 2 Ba at 2.69 and 2.89 Å and 1 Bi at 2.92 Å", "O2": "2 Bi at 2.38 Å and 3 Ba (1 at 2.62 and 2 at 2.84 Å)", "O3": "1 Fe at 1.89 Å, 2 Bi at 2.44 Å and 1 Ba at 2.77 Å", "O4": "1 Bi at 2.08 Å and 4 Ba (2 at 2.73 and 2 at 2.79 Å)", "O5": "1 Fe at 1.85 Å and 4 Ba (2 at 2.69 and 2 at 2.86 Å)"}, "shortest_distances_of_other_pairs_Å": {"Bi–Fe": 3.36, "Ba–Bi": 3.45, "Ba–Fe": 3.47, "Ba–Ba": 3.57, "Bi–Bi": 3.57, "Fe–Fe": 3.57}, "lowest_mixture_of_other_formulas": [{"formula": "Ba2Bi2O5", "space_group": "P2_1/c", "share_of_atoms": 0.5, "formation_energy_eV_per_atom": -2.173, "structure_is_from": "the Materials Project"}, {"formula": "Ba2Fe2O5", "space_group": "P2_1/c", "share_of_atoms": 0.5, "formation_energy_eV_per_atom": -2.365, "structure_is_from": "the Materials Project"}], "energy_above_that_mixture_meV_per_atom": 80}, "notes_on_the_results": {"notes": ["Through its 6 O, Ba1 shares a face with 1 Ba, edges with 3 Ba and 2 Bi, and corners with 6 Ba (Ba–O–Ba 117 to 161°), 1 Bi and 4 Fe. Through its 8 O, Ba2 shares faces with 3 Ba, edges with 1 Ba, 3 Bi and 2 Fe, and corners with 6 Ba, 3 Bi and 1 Fe. Through its 6 O, Bi shares edges with 5 Ba, 2 Bi and 2 Fe, and corners with 4 Ba. Through its 4 O, Fe shares edges with 2 Ba and 2 Bi, and corners with 5 Ba and 2 Fe (Fe–O–Fe 132°).", "Occupations of the d shells' natural orbitals, out of 1 for each spin, with U = 2.5 eV on Fe: Fe, majority 1.00, 0.99 × 4 and minority 0.25, 0.24, 0.18, 0.15, 0.13."]}, "run_times": {"relaxation_and_ground_state": ["The learned potential PET-OMat, first guess at the structure, which DFT may not use (18 atoms): 10 s on 4 vCPUs (AMD EPYC).", "r²SCAN+U single point, 7 runs (18 atoms): from 17 s (40 k-points, light settings) to 34 s (40 k-points, spin-polarised) on 4 vCPUs (AMD EPYC), summing to 3.1 min.", "r²SCAN+U single point, 12 runs (spin-polarised): from 11 s (36 atoms, 20 k-points, light settings) to 61 s (72 atoms, 24 k-points, light settings) on 16 vCPUs (AMD EPYC), summing to 4.8 min.", "r²SCAN+U relaxation, 2 runs (spin-polarised): 21 s (18 atoms, 40 k-points, 6 steps) and 42 s (36 atoms, 20 k-points, 8 steps) on 16 vCPUs (AMD EPYC).", "r²SCAN+U single point with band energies, 4 runs (36 atoms, spin-polarised): from 21 s (12 k-points, bands at 12 k-points) to 1.8 min (60 k-points, bands at 64 k-points) on 16 vCPUs (AMD EPYC), summing to 4.6 min.", "r²SCAN+U+SOC single point with band energies (36 atoms, 12 k-points, bands at 12 k-points): 72 s on 16 vCPUs (AMD EPYC).", "Together these used 3.3 vCPU-hours."]}}